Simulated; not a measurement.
{"fragment": "Mo(CH3C(O)CC(CH3)O)(acac)", "formula": "MoC10H13O4", "covered_by": "O*, 20 in the cell, or 11.4 a nm²", "abbreviations": {"acac": "acetylacetonate, C5H7O2"}, "face": "Mo(110)", "about": "Part of a network of reactions for the thermal atomic layer deposition of Mo on itself. The slab was cut from the crystal at rev-vdW-DF2's lattice (a = 3.149 Å), and is 6.7 Å thick, with its lowest 50% of atoms held. In rev-vdW-DF2's tests of this slab with Cl, CO and an adatom, a finer k-mesh than the energies' moved an energy of adsorption by up to 0.03 eV (1.5%), a wider cell (where the site was the same) by 0.02 eV (0.8%), and more held layers by 0.02 eV (0.9%), where the percentages are of those energies' mean size. ", "method": "Plane-wave PAW DFT in our DFT code. rev-vdW-DF2 made the structures and vibrations, from starts that learned potentials proposed, and r²SCAN+rVV10, optB88-vdW and RPBE are single points on those structures. optB88-vdW is close kin to rev-vdW-DF2, so their agreement shows little. RPBE has no dispersion, so it binds large fragments too weakly, to the slab and to each other. A star marks what is adsorbed. Energies are electronic, with no zero-point energy unless they say so. PET-MAD ran with D3 dispersion. The slab is Mo100, with its lowest 50 atoms held, in a cell of 1.75 nm² by 25 Å, with a dipole correction. Its k-mesh is 2×2 shifted for structures and 3×3 for energies, which are extrapolated from a Gaussian smearing of 0.2 eV. Each energy had a search for lower electronic states. rev-vdW-DF2's also tested for a magnet, and the other methods have spin only where it found one. In a bond or a structure the slab's atoms are marked (s) and the layer's (l), and z is from the slab's highest atom under the layer alone. Atoms count as bonded within 1.22 times the sum of their covalent radii plus 0.1 Å, and hollows of different stacking aren't told apart. Wavenumbers are with the slab held still, so by the reduced mass the stretch of a bond to one of its atoms is too low, by up to about half where that atom is much the lighter. The layer is held still too, so the stretch of a heavy atom's bond to one of its light atoms can be several times too low. The layer's copies are spectators, and whatever the equation names is added to them. Every structure has that same count, which stay whole on the slab but are arranged anew, and its energy is taken against the layer alone, as its own search arranged it, which needn't be the lowest way. What is added can squeeze the spectators into the rest of a small cell, which can cost more than on a wide face at this coverage. Only a metal atom that is added, bare or in a complex, may bond to spectators, and not if one of its ligands is their like. Any other bond to one counts as another species, and so as another step. Whether such a layer would form, or last at a process's temperature, isn't tested here.", "the_layer_alone_in_rev-vdW-DF2": {"copies_by_their_bonds": {"O to 3 Mo": 16, "O to 4 Mo": 4}}, "known_errors": ["Against 9 binding energies of H, O and small molecules on Ru, Rh and Ir, derived from measurements, the mean absolute error was 0.33 eV (29% of the mean size) in rev-vdW-DF2, 0.49 (43%) in r²SCAN+rVV10, 0.33 (29%) in optB88-vdW and 0.29 (25%) in RPBE. In rev-vdW-DF2, all of them were too strong. RPBE's error is mostly that of NH₃ and two alkanes, which it binds too weakly or not at all. In rev-vdW-DF2, 7 differences between them of over 0.2 eV (0.61 on average) were 25% off, and 100% had the right sign. So rev-vdW-DF2 missed our pass mark (0.2 eV and 25%, with differences under 50% off and 85% right in sign). Trends between faces are barely tested. No measured case had a halogen, a precursor or a large ligand, or was on Mo or a compound.", "In all 26 whole reactions that were checked against tabulated enthalpies (of metal halides, carbonyls and RuO₄), all four methods put the way from the gaseous precursor to the film too far uphill, by a mean 1.6 to 1.9 eV a molecule (47% to 57% of the mean size). Their spread doesn't show this error, and how it's shared among the steps is unknown.", "That check is of clean faces. Among spectators only two values were checked, water's binding among O on Ru and CO's barrier to burning among O on Rh (with 0.44 of a layer, against the measured 0.5), and the mean absolute error was 0.18 eV (20% of the mean size) in rev-vdW-DF2, 0.33 (37%) in r²SCAN+rVV10, 0.18 (21%) in optB88-vdW and 0.27 (30%) in RPBE. These are too few for a pass.", "A lower arrangement may exist. A fragment that is no step's reactant has seldom had such a start.", "Of 161 random states and tops on covered faces, a search twice as long from another seed found one lower by over 0.1 eV for 29 (18%), by 1.12 eV at most, and only a higher one for 25. It found one for 1 of the 2 that had none.", "In 14 random cases with no spin in the narrower cells, VASP's r²SCAN+rVV10 gave the saddles' heights over their two ends within 0.008 eV of this program's on average (1.0% of their mean size), and 0.04 eV at worst."], "search": "The learned potential PET-MAD relaxed 73 starts, and then 64 changes to the lowest. One more had DFT's state on the clean face, held while the spectators settled. Some were set aside, as it bonded to a spectator (5 starts); two spectators came within bonding distance (4 starts); one of the slab's atoms left its site (3 starts). Another learned potential relaxed the lowest again. DFT relaxed 5 of the proposed structures.", "reaction": "Mo(solid) + 10 CH4(g) + 4 H2O(g) → Mo(CH3C(O)CC(CH3)O)(acac)* + 17.5 H2(g)", "its_energy_eV": {"covered": {"rev-vdW-DF2": 9.56, "r²SCAN+rVV10": 10.58, "optB88-vdW": 9.02, "RPBE": 14.66, "range": "5.64 eV, 51% of their mean size (1.56 eV without RPBE)", "signs": "agree"}, "clean": {"rev-vdW-DF2": 5.49, "r²SCAN+rVV10": 6.41, "optB88-vdW": 5.34, "RPBE": 10.82}}, "rise_from_the_clean_face_eV": {"rev-vdW-DF2": 4.06, "r²SCAN+rVV10": 4.17, "optB88-vdW": 3.68, "RPBE": 3.84, "range": "0.49 eV, 12% of their mean size (0.49 eV without RPBE)", "signs": "agree"}, "in_rev-vdW-DF2": {"bonded": "Mo to 3 Mo; C to 2 Mo (×2); O to 2 Mo; Mo to a spectator's O", "bonded_on_the_clean_face": "Mo to 4 Mo; C to 1 Mo (×5); H to 1 Mo; C to 2 Mo (×2); O to 1 Mo (×3); O to 2 Mo", "bonds_to_the_slab_Å": {"Mo1–Mo(s)": [2.66, 2.8, 2.87], "C20–Mo(s)": [2.33, 2.33], "O21–Mo(s)": [2.19, 2.27], "C22–Mo(s)": [2.12, 2.21]}, "own_bonds_Å": {"C2–C6": 1.49, "Mo1–O7": 1.99, "C6–O7": 1.3, "C6–C8": 1.4, "C8–C10": 1.39, "C10–C11": 1.49, "Mo1–O15": 1.98, "C10–O15": 1.3, "C16–C20": 1.51, "Mo1–O21": 2.24, "C20–O21": 1.46, "C20–C22": 1.5, "C22–C23": 1.45, "C23–C24": 1.49, "Mo1–O28": 2.13, "C23–O28": 1.28}, "bader_charge_e": -0.27, "bader_charges_e": {"Mo1": 1.58, "C2": 0.02, "C6": 0.71, "O7": -1.09, "C8": -0.01, "C10": 0.69, "C11": 0.02, "O15": -1.09, "C16": 0.03, "C20": 0.12, "O21": -1.01, "C22": -0.56, "C23": 0.78, "C24": 0.01, "O28": -1.08}, "work_function_eV": {"the_layer_alone": 6.07, "with_it": 4.6}, "wavenumbers_cm-1": "55 60 68 74 87 94 106 127 143 153 160 177 178 187 198 210 227 249 259 265 281 297 309 318 352 386 416 455 470 524 529 556 569 590 632 655 661 714 781 786 938 942 951 983 994 998 1007 1010 1023 1025 1060 1112 1164 1265 1284 1306 1333 1347 1348 1354 1371 1406 1411 1413 1418 1420 1425 1430 1440 1487 1526 2925 2926 2945 2951 2999 3004 3005 3009 3027 3053 3054 3054 3124", "to_the_nearest_spectators_Å": ["Mo1–O(l) 2.08", "H27–O(l) 2.52", "H3–O(l) 2.64"], "structure_Å": "Mo1 0.00 0.00 2.18; C2 -0.64 3.76 4.21; H3 -0.71 4.41 3.31; H4 -1.32 4.14 4.97; H5 0.40 3.82 4.56; C6 -0.97 2.36 3.82; O7 -0.06 1.75 3.12; C8 -2.17 1.74 4.18; H9 -2.91 2.33 4.72; C10 -2.44 0.40 3.92; C11 -3.71 -0.27 4.34; H12 -4.29 0.36 5.02; H13 -3.48 -1.24 4.82; H14 -4.30 -0.48 3.44; O15 -1.60 -0.36 3.28; C16 0.85 -3.83 3.03; H17 1.74 -4.47 3.06; H18 -0.04 -4.48 2.98; H19 0.78 -3.23 3.95; C20 0.91 -2.93 1.81; O21 -0.32 -2.16 1.72; C22 2.14 -2.09 1.56; C23 2.52 -1.46 2.80; C24 3.82 -1.59 3.50; H25 4.29 -2.56 3.29; H26 3.69 -1.42 4.58; H27 4.51 -0.81 3.12; O28 1.60 -0.75 3.36; Mo(s) 1.44 -0.88 -0.14; Mo(s) 0.46 1.61 -0.06; Mo(s) -1.29 -0.95 0.06; Mo(s) 2.23 -3.52 -0.01; Mo(s) -0.40 -3.47 -0.04; O(l) 1.72 0.69 1.23; O(l) 4.80 0.45 0.95; O(l) -0.05 5.77 1.15"}, "doubts": ["Some of these results are doubtful; see the notes after them."], "notes_on_the_results": {"doubts": ["In rev-vdW-DF2 1 of 5 starts of Mo(CH3C(O)CC(CH3)O)(acac)* didn't stay as they were. The lowest of those became MoO(CH3CCC(CH3)O)(acac)*, 0.29 eV below the given state, which may be short-lived."]}, "run_times": ["a search for a fragment's layers with the learned potential PET-MAD (137 atoms): 3,365 s on 16 vCPUs (AMD EPYC).", "anneals by molecular dynamics, and relaxations with a learned potential, and not DFT (120 atoms): 127 s on one shared H100.", "relaxations with a learned potential, and not DFT, 2 runs (120 to 148 atoms): 2 to 3 s each on one shared H100.", "rev-vdW-DF2 relaxation of a slab in our DFT code, 10 runs (120 to 148 atoms): 97 to 3,021 s each on 16 vCPUs (AMD EPYC, Intel Xeon).", "rev-vdW-DF2 single point on a slab in our DFT code, with a search for lower electronic states, 3 runs (120 atoms): 42 to 709 s each on 16 vCPUs (AMD EPYC).", "a search for a fragment's poses with the learned potential PET-MAD (128 atoms): 1,804 s on 16 vCPUs (Intel Xeon).", "a search for a fragment's poses among spectators with the learned potential PET-MAD (148 atoms): 1,516 s on 16 vCPUs (Intel Xeon).", "a search for spectators' places around a held fragment with the learned potential PET-MAD (148 atoms): 370 s on 16 vCPUs (Intel Xeon).", "r²SCAN+rVV10 single point on a slab in our DFT code, with a search for lower electronic states, 2 runs (120 to 148 atoms): 326 to 508 s each on 16 vCPUs (AMD EPYC).", "optB88-vdW single point on a slab in our DFT code, with a search for lower electronic states, 2 runs (120 to 148 atoms): 104 to 144 s each on 16 vCPUs (AMD EPYC).", "RPBE single point on a slab in our DFT code, with a search for lower electronic states, 2 runs (120 to 148 atoms): 114 to 225 s each on 16 vCPUs (AMD EPYC, Intel Xeon).", "a run of our DFT code that needed more memory (148 atoms): 744 s on 16 vCPUs (Intel Xeon).", "rev-vdW-DF2 single point on a slab in our DFT code, with a search for lower electronic states (148 atoms): 966 s on 32 vCPUs (Intel Xeon).", "rev-vdW-DF2 force constants of an adsorbate by finite differences in our DFT code, 5 runs (148 atoms): 1,384 to 3,171 s each on 16 vCPUs (AMD EPYC, Intel Xeon)."]}